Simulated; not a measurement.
{"formula": "SnP2S6", "space_group": "R3", "property": "relaxed structure and ground state", "method": {"name": "PBE+D3", "program": "dft", "in_general": "The crystal is relaxed with density functional theory in a plane-wave PAW code, using PBE+D3, with spin. That is PBE, a GGA functional, with the D3(BJ) correction for dispersion forces. DFT starts from a learned potential's guess (PET-MAD or PET-OMat) where that lies near the starting structure, and from the starting structure too where the guess goes far. A few collinear magnetic orders are tried wherever a moment survives, and the relaxation keeps the starting symmetry unless such an order lowers it. All this is at 0 K, for perfectly ordered crystals, without zero-point energy, spin–orbit coupling or a Hubbard U."}, "structure": {"cell": {"a": 5.995, "c": 19.193}, "sites": [["Sn", "3a", 0, 0, 0], ["P", "3a", 0, 0, 0.2743], ["P", "3a", 0, 0, 0.3904], ["S", "9b", 0.0065, 0.3398, 0.0858], ["S", "9b", 0.0077, 0.6708, 0.913]], "relaxed_in": "PBE+D3", "starting_structure": "a calculated one from the Materials Project", "before_relaxation": {"space_group": "R3", "cell": {"a": 6.059, "c": 20.255}, "sites": [["Sn", "3a", 0, 0, 0], ["P", "3a", 0, 0, 0.2782], ["P", "3a", 0, 0, 0.3877], ["S", "9b", 0.0183, 0.3397, 0.0816], ["S", "9b", 0.0191, 0.6808, 0.9179]]}}, "values": {"volume_Å3_per_atom": 22.12, "density_g_per_cm3": 3.11, "formation_energy_eV_per_atom": -0.308, "band_gap_eV": 1.18, "least_direct_gap_eV": 1.35, "magnetic_order": "none"}, "notes_on_the_results": {"notes": ["Relaxed SnP₂S₆: space group R3, 9 atoms in the primitive cell, 22.12 Å³ per atom, 3.11 g/cm³", "Neighbours: Sn has 6 S (3 at 2.60 and 3 at 2.61 Å) [SnS₆ octahedron, angles 83 to 97°]. P1 has 3 S at 2.04 Å and 1 P at 2.23 Å. P2 has 3 S at 2.04 Å and 1 P at 2.23 Å. S1 has 1 P at 2.04 Å and 1 Sn at 2.61 Å (P–S–Sn 102°). S2 has 1 P at 2.04 Å and 1 Sn at 2.60 Å (P–S–Sn 103°).", "The strongest bonds, judged by their lengths, form layers, and the shortest contact between those is S–S at 3.66 Å.", "Formation energy: −0.308 eV per atom, from white Sn (space group I4_1/amd; PBE+D3 puts this form 49 meV per atom lower than grey Sn), black P (space group Cmce; measured enthalpies usually start from red P or else from white P, which lies higher) and orthorhombic S₈ (space group Fddd).", "Magnetism: no moments survive from a start with parallel spins.", "Band gap (PBE+D3): 1.18 eV, indirect, from a point near k = (0.67, −0.34, 0.24) to Γ. The least direct gap is 1.35 eV, at a point near k = (0.65, −0.34, 0.26). Here k is in the reciprocal axes of the conventional cell."]}, "run_times": {"this_calculation": ["PBE+D3 single point (9 atoms, 50 k-points, spin-polarised): 5 s on 4 vCPUs (AMD EPYC).", "PBE+D3 relaxation (9 atoms, 50 k-points, 8 steps): 7 s on 4 vCPUs (AMD EPYC).", "PBE+D3 relaxation (9 atoms, 200 k-points, 2 steps): 3 s on 16 vCPUs (AMD EPYC).", "PBE+D3 single point with band energies, 3 runs (9 atoms, 4×4×4 k-mesh): from 5 s (bands at 47 k-points) to 6 s (bands at 60 k-points) on 4 vCPUs (AMD EPYC), summing to 17 s.", "s-dftd3, D3 dispersion energies at several volumes (9 atoms): 1 s on 4 vCPUs (AMD EPYC).", "Together these used 2.8 vCPU-minutes."]}}